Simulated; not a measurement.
{"conductor": "Cu (fcc)", "boundary": "Σ7 (111) twist boundary", "disorientation_deg": 38.2, "guest": "S", "series": ["The resistance that guests add to the Σ7 (111) twist boundary of Cu (fcc)", "The resistance that S adds to conductors' grain boundaries"], "method": "Landauer transmission at zero bias between two semi-infinite perfect crystals, from plane-wave PAW DFT in our DFT code, in r²SCAN, PBEsol and LAK (the meta-GGA of Lebeda, Aschebrock and Kümmel), all on one structure. The junction's potential comes from a slab of 161 atoms, with about 15 Å or more of each crystal, k-points that span 38 Å or more, a Gaussian smearing of 0.1 eV and no search for lower electronic states. Each crystal's potential comes from a bulk run of its own. The plane waves fade out smoothly around 450 eV in r²SCAN, 360 eV in PBEsol and 570 eV in LAK. The conductance per area, G, is averaged over the electrons' energies at 300 K, with the atoms at rest, and is summed over 492 inequivalent k-points in r²SCAN, which the program refined. With G₁ and G₂ the perfect crystals' ballistic conductances, the specific resistance is 1/G − (1/G₁ + 1/G₂)/2, a formula that takes the arriving electrons' directions to be randomised. 1 fΩ m² is 10⁻¹⁵ Ω m². Those sizes and methods are of the cell with 2.58 guests per nm². The clean boundary has the same cutoffs, in its own repeat.", "structure_found_by": "The clean boundary is flat, ordered and at 0 K. 3,445 trials on interatomic potentials, ranked by the learned potential PET-MAD, proposed its forms. r²SCAN relaxed the best in a periodic bicrystal, whose boundaries are about 14 Å apart, and this is the lowest that ended soundly, or the simplest that ties with it. It was then set between two perfect crystals at r²SCAN's lattice, which were held at the offset of that bicrystal's grains, and r²SCAN relaxed the 19 Å between them again, in a slab with about 7 Å or more of each. At 0.86 guests per nm², a learned potential proposed the guest's sites, r²SCAN relaxed 8 of them, and the lowest sound one was taken. Each denser cell starts from that site in a smaller repeat, with no new search, so it needn't be the lowest form at its coverage, and whether it would form wasn't calculated. Every cell was relaxed as a bicrystal with guests at one of its two boundaries, whose grains could part and slide, and then between perfect crystals as the clean one was. The guests are an ordered array, and not a random one. The dilute guest had no moment over 0.1 μB, so no cell has spin.", "tests": "On 15 ordered grain boundaries in 11 conductors, 25 Å of each crystal in the slab changed the resistance by at most 0.5%. Relaxing a region about 10 Å thicker around each of those boundaries changed its resistance by at most 2%. As a second code, SIESTA with TBtrans repeated 200 of our smaller ordered boundaries in PBEsol, on the same structures and by the same formula. Of those, 95 had a guest, and 183 were drawn at random. It gave no result on 2 more. Our DFT code's whole resistance differed from SIESTA's by a median 1.3%, and by at most 20%. In seven null tests, in which the guest was the host's own atom in a shaken supercell, the resistance came within 1.5% of the clean boundary's, and our margin for a real change is twice that. Without the refined run, what the guests add in the main method moved by a median 0.2% of the clean boundary's resistance, and by at most 3%, in 51 cells of 19 cases. A null test at copper's coherent twin was then 3.6% off, so without that run the margin is 7% at a boundary that reflects under a tenth.", "lab_check": "We found no usable measurement of what a known amount of an impurity adds to a boundary's resistance. On elemental metals' clean boundaries this method missed its lab check, as in earlier studies, since real polycrystals resisted up to several times as much.", "the_dilute_site": {"about": "In r²SCAN, PBEsol and RPBE, on r²SCAN's structures, scaled to each method's lattice, at a fixed length and at 0 K. A negative energy favours the boundary over the guest's lowest site in the bulk. In 20 tests, twice the area moved such an energy by about 0.04 eV on average (3 to 6% of the mean size), and by 0.2 eV at most. The lab check above isn't of these energies.", "sort": "in place of Cu", "distance_from_the_boundary's_plane_A": 1.29, "segregation_energy_eV": {"r²SCAN": -0.53, "PBEsol": -0.49, "RPBE": -0.44}}, "by_coverage": [{"guests_per_nm2": 0.86, "guests'_spacing_along_their_rows_and_between_those_A": [11.6, 10.0], "doubts": ["Some of these results are doubtful; see the notes after them."], "results": {"r²SCAN": {"specific_resistance_fOhm_m2": 0.17, "conductance_per_fOhm_m2": 0.9384, "perfect_crystal's_ballistic_conductance_per_fOhm_m2": 1.12, "percent_of_channels_reflected": 16.0, "percent_that_must_reflect_for_want_of_a_channel_at_the_same_wavevector_of_this_cell": 1.0, "program's_estimate_of_the_k_sum's_error_in_the_conductance_percent": 0.6}, "PBEsol": {"specific_resistance_fOhm_m2": 0.169, "conductance_per_fOhm_m2": 0.9388, "perfect_crystal's_ballistic_conductance_per_fOhm_m2": 1.12, "percent_of_channels_reflected": 15.8, "percent_that_must_reflect_for_want_of_a_channel_at_the_same_wavevector_of_this_cell": 1.0, "program's_estimate_of_the_k_sum's_error_in_the_conductance_percent": 0.5}, "LAK": {"specific_resistance_fOhm_m2": 0.173, "conductance_per_fOhm_m2": 0.935, "perfect_crystal's_ballistic_conductance_per_fOhm_m2": 1.12, "percent_of_channels_reflected": 16.2, "percent_that_must_reflect_for_want_of_a_channel_at_the_same_wavevector_of_this_cell": 1.0, "program's_estimate_of_the_k_sum's_error_in_the_conductance_percent": 0.6}}, "clean_boundary's_specific_resistance_fOhm_m2": {"r²SCAN": 0.104, "PBEsol": 0.106, "LAK": 0.105}, "added_resistance_fOhm_m2": {"r²SCAN": 0.066, "PBEsol": 0.063, "LAK": 0.069}, "added_as_percent_of_the_clean": {"r²SCAN": 64, "PBEsol": 59, "LAK": 66}, "agreement": "All 3 methods with a value have it raise the resistance, by 59% to 66%.", "in_r²SCAN": {"guest's_neighbours_within_1.25_times_its_shortest_bonds_A": {"Cu": [2.34, 2.39, 2.4, 2.4, 2.57, 2.58, 2.58, 2.6, 2.6, 2.6]}, "widening_over_the_clean_boundary_A": 0.01, "grains'_slide_from_the_start_A": 0.34, "largest_change_in_a_distance_under_3.5_A_from_the_start_A": 1.96, "guest's_Bader_charge_e": -0.76}, "notes_on_the_results": {"doubts": ["From its start at the searched site the grains slid by 0.3 Å, and neighbours' distances changed by up to 2.0 Å. So the boundary has changed its form, and the added resistance includes that.", "In r²SCAN and PBEsol and LAK this cell or the clean one lacks the second, refined self-consistent run, so their difference is less sure."]}}, {"guests_per_nm2": 2.58, "guests'_spacing_along_their_rows_and_between_those_A": [6.7, 5.8], "doubts": ["Some of these results are doubtful; see the notes after them."], "results": {"r²SCAN": {"specific_resistance_fOhm_m2": 0.364, "conductance_per_fOhm_m2": 0.7923, "perfect_crystal's_ballistic_conductance_per_fOhm_m2": 1.11, "percent_of_channels_reflected": 28.9, "percent_that_must_reflect_for_want_of_a_channel_at_the_same_wavevector_of_this_cell": 4.0, "program's_estimate_of_the_k_sum's_error_in_the_conductance_percent": 0.4}, "PBEsol": {"specific_resistance_fOhm_m2": 0.343, "conductance_per_fOhm_m2": 0.8055, "perfect_crystal's_ballistic_conductance_per_fOhm_m2": 1.11, "percent_of_channels_reflected": 27.6, "percent_that_must_reflect_for_want_of_a_channel_at_the_same_wavevector_of_this_cell": 4.0, "program's_estimate_of_the_k_sum's_error_in_the_conductance_percent": 0.4}, "LAK": {"specific_resistance_fOhm_m2": 0.386, "conductance_per_fOhm_m2": 0.7795, "perfect_crystal's_ballistic_conductance_per_fOhm_m2": 1.11, "percent_of_channels_reflected": 30.1, "percent_that_must_reflect_for_want_of_a_channel_at_the_same_wavevector_of_this_cell": 4.0, "program's_estimate_of_the_k_sum's_error_in_the_conductance_percent": 0.3}}, "clean_boundary's_specific_resistance_fOhm_m2": {"r²SCAN": 0.104, "PBEsol": 0.106, "LAK": 0.105}, "added_resistance_fOhm_m2": {"r²SCAN": 0.261, "PBEsol": 0.237, "LAK": 0.281}, "added_as_percent_of_the_clean": {"r²SCAN": 251, "PBEsol": 224, "LAK": 269}, "agreement": "All 3 methods with a value have it raise the resistance, by 224% to 269%.", "in_r²SCAN": {"guest's_neighbours_within_1.25_times_its_shortest_bonds_A": {"Cu": [2.34, 2.4, 2.4, 2.41, 2.55, 2.56, 2.57, 2.58, 2.59, 2.6]}, "widening_over_the_clean_boundary_A": 0.03, "grains'_slide_from_the_start_A": 0.42, "largest_change_in_a_distance_under_3.5_A_from_the_start_A": 1.53, "guest's_Bader_charge_e": -0.76}, "notes_on_the_results": {"doubts": ["From its start at the searched site the grains slid by 0.4 Å, and neighbours' distances changed by up to 1.5 Å. So the boundary has changed its form, and the added resistance includes that.", "In r²SCAN and PBEsol and LAK this cell or the clean one lacks the second, refined self-consistent run, so their difference is less sure."]}}], "the_boundary": {"about": "In r²SCAN, for the clean boundary in the periodic bicrystal. A bond joins atoms within 3.05 Å. An atom is disturbed if its neighbours lie, as a root mean square, over a tenth of the shortest bond from their places in either grain.", "lattice_constants_A": [3.576, 3.576, 3.576], "energy_J_m2": 0.41, "excess_volume_A3_per_A2": 0.11, "repeat's_area_A2": 38.8, "the_boundary's_plane_is": "no mirror or glide plane", "disturbed_atoms_per_nm2": 36.1, "net_bonds_missing_per_nm2": 5.2, "shortest_distances_A": {"bicrystal": {"Cu–Cu": 2.35}, "bulk": {"Cu–Cu": 2.53}}}, "structure_at_2.58_guests_per_nm2": {"guest's_place_among_the_atoms_between_counted_from_0": 28, "repeat_in_the_plane_A": [[6.6894, 0.0, 0.0], [3.3447, 5.7932, 0.0]], "lower_crystal": {"fills_the_heights_below_A": 3.157, "vectors_A": [[0.4778, -2.4828, 0.0], [2.3891, -0.8276, 0.0], [0.9556, -1.1035, 2.0644]], "atoms_A": [["Cu", 5.318, 5.321, 6.253]]}, "atoms_between_A": [["Cu", 1.014, 0.631, 4.187], ["Cu", 6.752, 5.596, 4.188], ["Cu", 9.14, 4.767, 4.19], ["Cu", 4.839, 3.938, 4.188], ["Cu", 7.227, 3.114, 4.19], ["Cu", 2.927, 2.284, 4.19], ["Cu", 5.317, 1.457, 4.189], ["Cu", 5.315, 5.318, 6.244], ["Cu", 3.405, 3.662, 6.253], ["Cu", 1.492, 2.007, 6.252], ["Cu", 6.27, 0.352, 6.256], ["Cu", 5.794, 2.835, 6.256], ["Cu", 3.882, 1.181, 6.256], ["Cu", 7.704, 4.491, 6.253], ["Cu", 3.88, 5.038, 8.317], ["Cu", 1.969, 3.385, 8.313], ["Cu", 2.446, 0.904, 8.317], ["Cu", 6.271, 4.214, 8.318], ["Cu", 6.747, 1.729, 8.322], ["Cu", 4.36, 2.558, 8.323], ["Cu", 4.836, 0.076, 8.323], ["Cu", 0.987, 0.643, 10.362], ["Cu", 6.776, 5.6, 10.366], ["Cu", 4.831, 3.906, 10.37], ["Cu", 2.928, 2.297, 10.385], ["Cu", 9.117, 4.755, 10.385], ["Cu", 7.237, 3.095, 10.386], ["Cu", 5.312, 1.452, 10.412], ["S", 5.313, 5.332, 12.252], ["Cu", 6.215, 0.306, 12.503], ["Cu", 3.404, 3.593, 12.505], ["Cu", 1.434, 2.022, 12.507], ["Cu", 5.839, 2.799, 12.506], ["Cu", 3.874, 1.227, 12.508], ["Cu", 7.747, 4.508, 12.51], ["Cu", 5.295, 5.285, 14.595], ["Cu", 7.193, 3.574, 14.671], ["Cu", 4.768, 2.787, 14.671], ["Cu", 2.863, 4.504, 14.672], ["Cu", 4.381, 0.288, 14.677], ["Cu", 2.488, 1.994, 14.678], ["Cu", 6.74, 1.203, 14.678], ["Cu", 6.723, 5.005, 16.699], ["Cu", 4.338, 4.188, 16.698], ["Cu", 1.479, 0.869, 16.701], ["Cu", 1.949, 3.355, 16.741], ["Cu", 6.241, 2.53, 16.745], ["Cu", 3.865, 1.69, 16.746], ["Cu", 5.78, 0.051, 16.746], ["Cu", 8.154, 4.734, 18.79], ["Cu", 5.769, 3.91, 18.787], ["Cu", 3.387, 3.081, 18.789], ["Cu", 7.684, 2.243, 18.79], ["Cu", 2.9, 0.589, 18.788], ["Cu", 3.866, 5.558, 18.788], ["Cu", 5.294, 1.421, 18.803], ["Cu", 6.726, 1.142, 20.857], ["Cu", 2.426, 1.972, 20.852], ["Cu", 4.816, 2.801, 20.856], ["Cu", 7.203, 3.625, 20.852], ["Cu", 2.902, 4.455, 20.852], ["Cu", 5.292, 5.282, 20.858], ["Cu", 4.334, 0.317, 20.857]], "upper_crystal": {"fills_the_heights_above_A": 21.886, "vectors_A": [[1.9113, -1.6552, 0.0], [2.3891, 0.8276, 0.0], [1.4334, -0.2759, 2.0644]], "atoms_A": [["Cu", 5.291, 1.418, 18.79]]}}, "run_times": ["r²SCAN relaxation between two leads, in our DFT code (105 atoms): 12 s on one H200.", "r²SCAN relaxation of a bicrystal and its third vector, in our DFT code, 4 runs (91 to 273 atoms): 132 to 2,218 s each on 32 vCPUs (Intel Xeon).", "r²SCAN relaxation between two leads, in our DFT code, 2 runs (105 to 315 atoms): 110 to 1,690 s each on 32 vCPUs (AMD EPYC, AMD EPYC 9755).", "r²SCAN transmission in our DFT code, 3 runs (161 to 483 atoms): 116 to 1,058 s each on one H100.", "PBEsol transmission in our DFT code, 3 runs (161 to 483 atoms): 139 to 688 s each on one H100.", "LAK transmission in our DFT code, 3 runs (161 to 483 atoms): 132 to 2,576 s each on one H100."]}